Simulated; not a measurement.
{"formula": "CdTe", "space_group": "F-43m", "property": "a dopant's or impurity's charge states, levels and formation energy", "of": {"defect": "Al on Cd's site"}, "series": ["Guests on Cd's site in CdTe (F-43m)", "Al on Cd's site in different crystals"], "results": {"r²SCAN+rVV10": {"method": {"name": "r²SCAN+rVV10 supercell at one k-point, searched from several starting structures in PBEsol, corrected for its size, and set against HSE06's band edges, with the energies of the states that are stable or nearly so from a larger supercell of 128 atoms at four k-points", "program": "VASP 6.6.1 for the supercells and the alignment of the band edges, and our DFT code for the host's permittivities, gap in HSE06 and competing phases, with our own scripts for the search, the relaxations and the size correction", "known_error": "As it's run here, 16 levels of single donors were 0.12 eV from measured ones on average, or 39% of their mean depth. It gave no value for 4 more, which may be the harder ones. The tests of the method as it's run here weren't blind: the calculation, and our rules for which values count, were refined after results on those cases had been seen, though nothing was fitted to them. With earlier builds and no larger supercell, a blind test missed our pass mark on 20 donors, whose depths were 0.15 eV from measured ones on average (75% of the mean depth). Formation energies were checked only for 8 interstitial 3d metals in Si, and were 0.43 eV (16%) from measured ones on average, and mostly too low.", "formation_energies": "They are VASP's, all lowered by 0.01 eV, which is our DFT code's difference from it on single points at a charge of +1, each with its own elements. That is because VASP's PAW files here are lighter."}, "values": {"host_band_gap_in_HSE06_eV": 1.57, "stable_charges": [1, 0], "transition_levels": [{"charges": "+1/0", "rests_on": "a hydrogen-like model with r²SCAN's band mass", "above_valence_band_eV": 1.56, "below_conduction_band_eV": 0.01, "kind": "shallow donor"}], "formation_energy_with_fermi_level_at_valence_band_top_eV": {"+1": -0.94, "0": 0.62}, "formation_energy_with_fermi_level_in_mid_gap_eV": -0.15, "growth_for_these_energies": {"favours_the_defect": "most", "chemical_potentials_from_elements_at_0_K_eV": {"Al": 0.0, "Cd": -0.08}, "in_equilibrium_with": ["elemental Al", "solid CdAl₂Te₄ from the Materials Project"]}}, "bader_charges": {"method": "Bader's partition of r²SCAN+rVV10's density in our DFT code, on VASP's structures and spins, in units of e. They are usually much smaller than formal charges.", "by_the_cell's_charge": {"+1": {"guest": 2.01, "atom_that_it_replaces": 0.61, "nearest_neighbours": [{"element": "Te", "count": 4, "mean_charge": -0.88, "in_the_perfect_crystal": -0.61}]}}}, "second_code": {"method": "Our DFT code repeated the stable states in r²SCAN+rVV10 as single points on VASP's structures and spins, with its own PAW files and its own energies of the elements. It then searched each for a lower electronic state, with the spin free and the atoms held. The structures, the band edges, any change in a larger supercell and any hydrogen-like estimate are taken from the first calculation, so those aren't checked.", "formation_energy_from_the_elements_in_mid_gap": {"VASP_eV": -0.06, "dft_eV": -0.07}, "search_by_charge": {"+1": "It found no state more than 0.05 eV lower."}}}, "HSE06": {"method": {"name": "HSE06 supercell at one k-point, with the atoms relaxed from where r²SCAN+rVV10 left them after a search in PBEsol, and corrected for its size, with r²SCAN+rVV10's changes of energy in a larger supercell of 128 atoms at four k-points", "program": "Our DFT code, after the semilocal runs in VASP 6.6.1, with our own scripts for the search, the relaxations and the size correction", "known_error": "As it's run here, 19 levels of single donors were 0.10 eV from measured ones on average, or 32% of their mean depth. It gave no value for 1 more, which may be the harder ones. The tests of the method as it's run here weren't blind: the calculation, and our rules for which values count, were refined after results on those cases had been seen, though nothing was fitted to them. With an earlier build of VASP, no larger supercell and the atoms held, a blind test missed our pass mark on 20 donors, whose depths were 0.13 eV from measured ones on average (59% of the mean depth)."}, "values": {"host_band_gap_eV": 1.57, "stable_charges": [1, 0], "transition_levels": [{"charges": "+1/0", "rests_on": "a hydrogen-like model with r²SCAN's band mass", "above_valence_band_eV": 1.56, "below_conduction_band_eV": 0.01, "kind": "shallow donor"}]}}, "DD-RSH-CAM": {"method": {"name": "DD-RSH-CAM supercell at one k-point, with the atoms relaxed from where r²SCAN+rVV10 left them after a search in PBEsol, and corrected for its size, with r²SCAN+rVV10's changes of energy in a larger supercell of 128 atoms at four k-points", "program": "Our DFT code, after the semilocal runs in VASP 6.6.1, with our own scripts for the search, the relaxations and the size correction", "known_error": "As it's run here, 20 levels of single donors were 0.15 eV from measured ones on average, or 50% of their mean depth, and mostly too deep. The tests of the method as it's run here weren't blind: the calculation, and our rules for which values count, were refined after results on those cases had been seen, though nothing was fitted to them. With an earlier build of VASP, no larger supercell and the atoms held, a blind test missed our pass mark on 17 donors, whose depths were 0.19 eV from measured ones on average (79% of the mean depth)."}, "values": {"host_band_gap_eV": 1.96, "stable_charges": [1, 0], "transition_levels": [{"charges": "+1/0", "rests_on": "a hydrogen-like model with r²SCAN's band mass", "above_valence_band_eV": 1.95, "below_conduction_band_eV": 0.01, "kind": "shallow donor"}]}}}, "agreement": "The functionals r²SCAN+rVV10, HSE06 and DD-RSH-CAM agree that this defect can turn positive (a donor level), and that it is stable at a charge of +1 and 0. A level counts here however deep it is, and needn't dope the crystal. The one level that can be compared is (+1/0): r²SCAN+rVV10, HSE06 and DD-RSH-CAM make it shallow by the same hydrogen-like model, and differ by under 1% of the gap. These results aren't independent: the hybrids start from r²SCAN+rVV10's structures and spins, or from each other's, and try no other charge, and r²SCAN+rVV10 takes HSE06's band edges.", "formation_energy_from_the_elements_in_mid_gap": {"about": "The guest comes from its element at 0 K, and any atom that it replaces returns to its own, so no compound limits their chemical potentials. The Fermi level is in the middle of HSE06's gap, and each method has its own lowest charge there. The elements have r²SCAN's structures and magnetic orders in each method, but for weak moments and moves worth under 0.05 eV, and any change that r²SCAN found in a larger supercell is added in each. Unless it's noted otherwise, the r²SCAN and rev-vdW-DF2 values are VASP's, shifted by our DFT code's difference from it on single points in r²SCAN. The HSE06 value comes from the same code and supercells as its levels, with no dispersion forces. The rev-vdW-DF2 value comes from single points in VASP on r²SCAN's structures and spins, at each charge within 0.5 eV of the lowest in r²SCAN. HSE06's and rev-vdW-DF2's formation energies haven't been checked against measurements.", "r²SCAN+rVV10": {"program": "VASP, shifted towards our DFT code", "charge": 1, "energy_eV": -0.07}, "HSE06": {"program": "our DFT code", "charge": 1, "energy_eV": -0.09, "by_charge_with_fermi_level_at_valence_band_top_eV": {"+1": -0.88}}, "rev-vdW-DF2": {"program": "VASP, shifted towards our DFT code", "charge": 1, "energy_eV": -0.2}, "agreement": {"on_the_sign": "too near zero to tell", "spread_eV": 0.13, "spread_as_percent_of_the_mean_size": 108}}, "explaining_quantities": {"about": "These are for the first supercell, and the charges that came out stable, except those whose energy is only an estimate. Each functional relaxes from the last one's structure, and stops once it's predicted to gain under 8 meV more (16 in r²SCAN, after its first step), so distances may be a few hundredths of an Å off its own minimum, or still the last one's. One k-point can split bonds that should be equal, by as much as 6% for a soft centre in a narrow gap, and so a splitting of that size doesn't show a real distortion. A guest's move off its site may be false too. Orbitals are Kohn–Sham ones at the supercell's one k-point, which misses the band edges, and count from that functional's own valence-band top with no correction for the cell's charge, so they aren't transition levels. The nearest atoms needn't all be bonded.", "host_band_edges_on_r²SCAN+rVV10's_structure_with_the_mean_potentials_aligned": {"r²SCAN+rVV10": {"valence_band_top_eV": 0.0, "conduction_band_bottom_eV": 1.17}, "HSE06": {"valence_band_top_eV": -0.25, "conduction_band_bottom_eV": 1.32}}, "host_static_permittivity_in_r²SCAN_principal_values": [10.4, 10.4, 10.4], "r²SCAN+rVV10": {"moments_and_shares": "within VASP's atomic spheres", "nearest_atoms_of_the_replaced_atom_Å": {"Te": [2.81, 2.82, 2.83, 2.83]}, "by_charge": {"+1": {"nearest_atoms_Å": {"Te": [2.65, 2.66, 2.66, 2.66]}, "guest_off_its_site_Å": 0.02, "largest_move_of_a_host_atom_Å": 0.17, "the_cell's_moment_μB": 0, "highest_filled_orbital": {"eV": -0.12, "percent_on_the_guest": 0}, "lowest_empty_orbital": {"eV": 1.95, "percent_on_the_guest": 6}}}}, "HSE06": {"moments_and_shares": "Hirshfeld's and Voronoi's, in our DFT code", "nearest_atoms_of_the_replaced_atom_Å": {"Te": [2.81, 2.82, 2.83, 2.83]}, "by_charge": {"+1": {"no_atom_moved_in_this_functional": true, "nearest_atoms_Å": {"Te": [2.65, 2.66, 2.66, 2.66]}, "guest_off_its_site_Å": 0.02, "largest_move_of_a_host_atom_Å": 0.17, "the_cell's_moment_μB": 0, "highest_filled_orbital": {"eV": -0.16, "percent_on_the_guest": 0}, "lowest_empty_orbital": {"eV": 2.39, "percent_on_the_guest": 8}}}}, "DD-RSH-CAM": {"moments_and_shares": "Hirshfeld's and Voronoi's, in our DFT code", "nearest_atoms_of_the_replaced_atom_Å": {"Te": [2.81, 2.82, 2.83, 2.83]}, "by_charge": {"+1": {"no_atom_moved_in_this_functional": true, "nearest_atoms_Å": {"Te": [2.65, 2.66, 2.66, 2.66]}, "guest_off_its_site_Å": 0.02, "largest_move_of_a_host_atom_Å": 0.17, "the_cell's_moment_μB": 0, "highest_filled_orbital": {"eV": -0.16, "percent_on_the_guest": 0}, "lowest_empty_orbital": {"eV": 2.76, "percent_on_the_guest": 9}}}}}, "structure": {"host": {"relaxed_in": "r²SCAN+rVV10", "relaxed_by": "our DFT code", "cell": {"a": 6.517}, "sites": [["Cd", "4a", 0, 0, 0], ["Te", "4c", 0.25, 0.25, 0.25]], "starting_structure": "a measured one from the Crystallography Open Database"}, "defect_in_r²SCAN+rVV10": {"supercell_vectors_Å": [[9.775, 0.0, -9.775], [0.0, 9.775, -9.775], [9.775, 9.775, 0.0]], "the_16_nearest_atoms_from_the_guest_by_charge_Å": {"+1": [["Te", 1.53, 1.54, 1.53], ["Te", -1.53, 1.53, -1.53], ["Te", -1.54, -1.53, 1.54], ["Te", 1.54, -1.53, -1.54], ["Cd", -3.25, -3.24, -0.03], ["Cd", -0.01, -3.24, -3.25], ["Cd", 3.26, -3.24, 0.04], ["Cd", 0.03, -3.24, 3.27], ["Cd", -3.25, -0.01, -3.25], ["Cd", 3.25, 0.0, 3.26], ["Cd", -3.26, 0.05, 3.26], ["Cd", 3.27, 0.05, -3.26], ["Cd", 0.03, 3.27, -3.25], ["Cd", -3.26, 3.27, 0.02], ["Cd", 3.25, 3.28, -0.02], ["Cd", -0.03, 3.28, 3.26]]}}}, "notes": {"on all the methods": ["Charges from +1 to −1 were calculated, in a supercell of 54 atoms whose images lie 13.8 Å apart. There, at one mean-value k-point, away from Γ, VASP relaxed 16 defect structures with PBEsol, and then, with r²SCAN+rVV10, the best at each charge that the defect held. A relaxation stops, often at its first step in the second functional, once it is predicted to gain under 4 meV more in the first or 8 meV in the second (16 after its first step), and that gain is counted. One that runs out of steps may have up to 50 meV left. The size correction (after Kumagai and Oba) uses a static permittivity of 10.4. Of the structures in PBEsol, 4 began from random distortions, at a charge of +1. Where PBEsol left other forms near the best there, the lowest few were relaxed in r²SCAN+rVV10 too. Last, one in PBEsol began from the best structure of a nearby charge. That stage found no clearly lower state that is counted.", "At a charge of +1, it has 4 Te at 2.66 Å, where Cd had 4 Te at 2.82 Å.", "At a charge of −1 the extra electrons spread widely from each of the search's usual starting structures that settled in PBEsol, whose conduction band lies too low. So four distorted starting structures were relaxed again at a k-point where that band lies 0.73 eV higher. The lowest structure that kept those electrons localised was relaxed in r²SCAN+rVV10 at the usual k-point, and kept them there too.", "Only the nearest neighbours are listed, so longer bonds may be left out.", "Every value leaves out spin–orbit coupling, which in r²SCAN+rVV10 narrows the host's gap by 0.26 eV (22%).", "The host was relaxed with its symmetry kept. On a coarser k-mesh that both codes took, VASP's gap with the supercell's PAW files differs from our DFT code's in HSE06 by −0.092 eV (−5.8%), and in DD-RSH-CAM by −0.060 eV (−3.1%). The conduction-band bottom is set by our DFT code's gap, so depths below it from VASP's cells would change by as much against VASP's own.", "DD-RSH-CAM's share of exact exchange comes from the electronic permittivity in r²SCAN, and wasn't made self-consistent. Fitted to the screening in the random-phase approximation on r²SCAN's bands, its inverse range is 1.14 Å⁻¹.", "The search can still miss a lower structure. In 91 settled defects of a random sample, twelve further random starting structures at each charge that they held lowered the least energy at some Fermi level by over 0.1 eV in 11, in r²SCAN's first supercell. The median of those falls was 0.4 eV (17% of the gap), and the largest 1.9 eV. Counting unstable charges too, 27 of 424 states fell by over 0.1 eV. This record's values include no such further random structures.", "To scale any error here, 0.1 eV is 6.3% of this crystal's gap in HSE06. The tests and other runs of ours that the methods' notes cite mostly used earlier builds of the programs."], "on r²SCAN+rVV10": ["Aligned by the mean electrostatic potential, HSE06's valence-band top lies 0.25 eV below r²SCAN+rVV10's, and its conduction-band bottom 0.15 eV above r²SCAN+rVV10's, whose gap is 1.17 eV with the supercell's settings. Unless it is said below, a deep level stays put while those edges move, so its depth changes by that edge's shift.", "With r²SCAN+rVV10, VASP also relaxed the states that are stable or nearly so in a larger supercell, of 128 atoms whose images lie 18.4 Å apart, and corrected them likewise. That changed their energies by −0.03 eV at +1. In that cell they and the perfect crystal were last relaxed with four k-points in place of one, which by itself changed their energies by up to 0.01 eV. The results include those changes, while the structures are the first cell's. Any other charge takes the change of the nearest one that was repeated. Counting from the valence-band top, the first cell alone gave (+1/0) shallow, about 0.013 eV from the conduction-band bottom by a hydrogen-like model.", "The level (+1/0) is shallow: no deeper state of its electron was found by a search that began in PBEsol, and a hydrogen-like model with a calculated band mass of 0.11 free-electron masses binds it by roughly 0.013 eV.", "With the Fermi level at the valence-band top, the formation energy is 3.31 eV at a charge of −1. By these runs that charge is never stable, and in a larger cell the defect may not keep it.", "With the Fermi level less than 0.94 eV above the valence-band top its energy is below zero, so it would form until it had pushed the Fermi level back.", "The chemical potentials rest on energies at 0 K in r²SCAN+rVV10, by our DFT code, of the elements, the host and any competing phases, each relaxed within its symmetry and searched for lower magnetic states in small cells. Those phases were picked from lists of known and predicted crystals by earlier calculations and learned potentials' estimates, so one may have been missed. Unmeasured cells that seem to be only the host with a little of the guest weren't counted."], "on HSE06": ["Our DFT code then relaxed the perfect cell and three of the defect's structures in HSE06, on the same lattice but without dispersion forces. The perfect cell's atoms hardly moved. The valence-band top is the perfect cell's highest level, moved by HSE06's step from its k-point to the true top, and the gap of 1.6 eV is HSE06's by our DFT code.", "At each structure's end our DFT code searched for a lower electronic state, with the net spin free. The atoms were held in that search, so it can miss a state that is lower only once they have moved. For the states that count it found none more than 0.03 eV lower.", "With r²SCAN+rVV10, VASP also relaxed the states that are stable or nearly so in a larger supercell, of 128 atoms whose images lie 18.4 Å apart, and corrected them likewise. That changed their energies by −0.03 eV at +1. In that cell they and the perfect crystal were last relaxed with four k-points in place of one, which by itself changed their energies by up to 0.01 eV. HSE06 wasn't run in that cell, and its energies at those charges are given the same changes. Any other charge takes the change of the nearest one that was repeated.", "As the Fermi level rises through the gap, the defect's charge goes from +1 to 0. (+1/0) is shallow: no deeper state of its electron was found, and a hydrogen-like model with a calculated band mass of 0.11 free-electron masses binds it by roughly 0.013 eV. No negative state was found to be stable in the gap.", "Counting from the valence-band top, the study from r²SCAN+rVV10's energies, in the same gap, has (+1/0) shallow, about 0.013 eV from the conduction-band bottom by a hydrogen-like model.", "The defect's own relaxation in HSE06 gained 0.00 eV at +1, 0.01 eV at 0 and 0.02 eV at −1.", "A shallow level's depth isn't the hybrid's own, since the model takes the mass and permittivity that the study in r²SCAN used."], "on DD-RSH-CAM": ["Our DFT code then relaxed the perfect cell and three of the defect's structures in DD-RSH-CAM, on the same lattice but without dispersion forces. The perfect cell's atoms hardly moved. The valence-band top is the perfect cell's highest level, moved by DD-RSH-CAM's step from its k-point to the true top, and the gap of 2.0 eV is DD-RSH-CAM's by our DFT code. DD-RSH-CAM's share of exact exchange falls from 100% at short range to 13% at long range, which is the inverse of the crystal's electronic permittivity, and is half way between at 0.4 Å.", "At each structure's end our DFT code searched for a lower electronic state, with the net spin free. The atoms were held in that search, so it can miss a state that is lower only once they have moved. For the states that count it found none more than 0.03 eV lower.", "With r²SCAN+rVV10, VASP also relaxed the states that are stable or nearly so in a larger supercell, of 128 atoms whose images lie 18.4 Å apart, and corrected them likewise. That changed their energies by −0.03 eV at +1. In that cell they and the perfect crystal were last relaxed with four k-points in place of one, which by itself changed their energies by up to 0.01 eV. DD-RSH-CAM wasn't run in that cell, and its energies at those charges are given the same changes. Any other charge takes the change of the nearest one that was repeated.", "As the Fermi level rises through the gap, the defect's charge goes from +1 to 0. (+1/0) is shallow: no deeper state of its electron was found, and a hydrogen-like model with a calculated band mass of 0.11 free-electron masses binds it by roughly 0.013 eV. No negative state was found to be stable in the gap (though the crossing (+1/−1) lies only 0.42 eV inside the conduction band).", "Counting from the valence-band top, the study from r²SCAN+rVV10's energies, in HSE06's gap of 1.6 eV, has (+1/0) shallow, about 0.013 eV from the conduction-band bottom by a hydrogen-like model.", "The defect's own relaxation in DD-RSH-CAM gained 0.00 eV at +1, 0.02 eV at 0 and 0.02 eV at −1.", "A shallow level's depth isn't the hybrid's own, since the model takes the mass and permittivity that the study in r²SCAN used."]}, "run_times": ["HSE06 single point, with a search for lower states, in our DFT code (54 atoms): 1,109 s on 8 vCPUs (Intel Xeon).", "HSE06 relaxation, with a search for lower states, in our DFT code, 4 runs (54 atoms): 184 to 962 s each on 8 vCPUs (AMD EPYC, Intel Xeon).", "HSE06 band edges of the host in our DFT code (2 atoms): 4 s on 16 vCPUs (AMD EPYC).", "DD-RSH-CAM single point, with a search for lower states, in our DFT code (54 atoms): 367 s on 8 vCPUs (AMD EPYC).", "DD-RSH-CAM relaxation, with a search for lower states, in our DFT code, 4 runs (54 atoms): 197 to 1,052 s each on 8 vCPUs (AMD EPYC, Intel Xeon).", "DD-RSH-CAM band edges of the host in our DFT code (2 atoms): 7 s on 16 vCPUs (AMD EPYC).", "HSE06 single point of a reference in our DFT code, 2 runs (1 to 2 atoms): 11 to 17 s each on 8 vCPUs (AMD EPYC).", "r²SCAN+rVV10 single point, with a search for lower states, in our DFT code, 2 runs (54 atoms): 88 to 98 s each on 8 vCPUs (AMD EPYC, Intel Xeon).", "r²SCAN+rVV10 single point of a reference in our DFT code, 2 runs (1 to 2 atoms): 4 s each on 8 vCPUs (AMD EPYC)."]}